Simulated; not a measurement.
{"formula": "Rb2U2TiSe6", "space_group": "C2/m", "property": "Bader charges", "method": {"name": "r²SCAN+rVV10, with Bader's analysis of the density", "program": "our DFT code", "known_error": "In our tests on over 100 crystals, our DFT code's and VASP's mean charges of an element differed by 0.01 e in the median, and by about 0.3 e at most, in perchlorates, where our DFT code's match a calculation with all the electrons."}, "notes": ["A Bader charge is not an oxidation state: in a salt it's usually smaller, and in an alloy it also counts how the atoms share the space.", "Our own script averages the atoms' charges, and gives any maximum of the density on a bond between two like atoms of a non-metal or metalloid to those atoms.", "Electrons between the atoms, as in an electride, count as an atom's unless the density has a maximum there.", "The values leave out spin–orbit coupling.", "The remaining notes are on the crystal's structure and ground state.", "A partly filled 5f shell has several states in r²SCAN, and a calculation can end in one that is up to 0.1 eV per atom above the lowest, with another gap and another ranking of the magnetic orders.", "The ground state's moments on uranium are the spins alone, without the orbital moments that spin–orbit coupling brings. The real moments on uranium, and their order, may be quite different, or they may vanish.", "r²SCAN puts the filled 5f levels of uranium too high and the empty ones too low, which can close a gap, and then makes its magnetic order unreliable.", "Without a U, r²SCAN+rVV10 can turn an insulating sulfide or selenide with moments into a metal, as r²SCAN did GaV₄S₈ in our tests, though most such metals had no gap in HSE06 either.", "r²SCAN+rVV10 can give a metal moments that are too large, or that the real one lacks, and can choose the wrong order."], "caution": "The crystal's structure or ground state is in some doubt; see the notes after the results.", "values": {"mean_charges_e": {"Rb": 0.81, "U": 1.91, "Ti": 1.58, "Se": -1.17}, "mean_basin_volumes_Å3": {"Rb": 29.1, "U": 21.3, "Ti": 11.6, "Se": 36.6}}, "structure": {"cell": {"a": 7.081, "b": 12.118, "c": 8.415, "beta": 106.67}, "sites": [["Rb", "4g", 0, 0.1706, 0], ["U", "4h", 0, 0.333, 0.5], ["Ti", "2c", 0, 0, 0.5], ["Se", "4i", 0.2493, 0, 0.3103], ["Se", "8j", 0.2248, 0.1574, 0.6919]], "relaxed_in": "r²SCAN+rVV10", "starting_structure": "a calculated one from the Alexandria database"}, "ground_state": {"method": "r²SCAN+rVV10", "program": "our DFT code", "energy_above_hull_meV_per_atom": 25, "magnetic_order": "ferromagnetic", "kind_of_order_is_decided_in_this_method": false}, "notes_on_the_results": {"notes": ["The basins leave out 4% of the cell, where the density is under 0.001 electrons per bohr³.", "The remaining notes are on the crystal's structure and ground state.", "The magnetic order is undecided, since the lowest states are too close to rank with confidence."]}, "run_times": {"this_property": ["Our DFT code, r²SCAN+rVV10 single point with Bader charges (11 atoms, 294 k-points, spin-polarised): 2.4 min on 16 vCPUs (AMD EPYC)."]}}